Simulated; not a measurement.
{"formula": "MgPtAl3", "space_group": "P2_1/m", "property": "optical response and colour of a metal", "method": {"name": "r²SCAN", "program": "dft", "known_error": "In our tests on 21 metals, its reflectance near 633 nm missed the measured one by 4 percentage points in the median, but by 19 to 28 in copper, TiN and AuAl₂, and in an earlier test by 38 in VN."}, "notes": ["The spectrum is that of independent particles, without local fields or spin–orbit coupling. The free electrons' damping isn't calculated, but taken as 0.1 eV. The transitions between bands are smeared by 0.1 eV, and their lifetimes, which would smooth peaks and dips, are left out.", "A reflectance is a flat surface's at normal incidence, and the colour is that of its mirror reflection in daylight. They and ε are means over polarisations. The film is free-standing and has that mean ε, and the sunlight is AM1.5G. The sphere is far smaller than the wavelength, and a value for a range is a mean over photon energy.", "The lowest plasmon is taken as the first energy at which ε₁ rises through zero with an ε₂ under 2, or under 5 if that zero is sharp. The strongest peak of energy loss can lie far higher. Over 8 eV ε₁ often grazes zero, so the plasmon can be many eV wide, and another zero could have counted. Its energy hasn't been tested against measurement."], "structure": {"cell": {"a": 6.363, "b": 3.815, "c": 7.645, "beta": 107.76}, "sites": [["Mg", "2e", 0.1717, 0.25, 0.1725], ["Pt", "2e", 0.4945, 0.25, 0.7508], ["Al", "2e", 0.0843, 0.25, 0.6404], ["Al", "2e", 0.6493, 0.25, 0.4789], ["Al", "2e", 0.6661, 0.25, 0.0967]], "relaxed_in": "r²SCAN", "starting_structure": "a calculated one from the Alexandria database"}, "values": {"unscreened_plasma_energy_of_free_electrons_eV": 5.53, "least_unscreened_plasma_energy_over_polarisations_eV": 4.68, "polarisation_of_plasmon_and_onset": "in the direction in which the crystal conducts best", "lowest_plasmon_eV": 16.74, "interband_onset_eV": null, "reflectance_percent": {"450 nm": 65, "550 nm": 63, "633 nm": 66, "650 nm": 67}, "permittivity_at_633_nm": {"ε1": -11, "ε2": 22}, "interband_ε2": {"0.5 eV": 51, "0.75 eV": 53, "1 eV": 46, "1.25 eV": 37, "1.5 eV": 31, "2 eV": 21, "3 eV": 14, "5 eV": 5.2}, "plasmonic_quality_−ε1/ε2_at_633_nm": 0.5, "colour_CIELAB": {"L*": 84, "a*": 2, "b*": -1, "C*": 2}, "sunlight_absorbed_by_an_opaque_piece_percent": 32, "daylight_through_a_10_nm_film_percent": 20, "width_of_hyperbolic_range_eV": 0.0, "absorption_of_a_small_sphere_in_water_um2_per_um3": {"400 to 700 nm": 13, "700 to 1350 nm": 3.8}, "mean_interband_ε2_from_800_to_2500_nm": 43}, "ground_state": {"method": "r²SCAN", "program": "dft", "energy_above_hull_meV_per_atom": 66, "magnetic_order": "none"}, "notes_on_the_results": {"notes": ["The free electrons' plasma energy is 5.53 eV (6.4 along b, 5.4 perpendicular to the ab plane and 4.7 along a). The plasmon is given for light polarised in the direction in which the crystal conducts best. With the transitions between bands, the lowest plasmon lies at 16.74 eV, where that polarisation's ε₁ rises through zero and ε₂, with the free electrons' part, is 0.45.", "For light polarised in the direction in which the crystal conducts best, the ε₂ of the transitions between bands is already over 1 at 0.3 eV, the lowest energy that is looked at, so no onset is given. A clear window, in which it stays under 1 just above the plasmon, is looked for only where the plasmon lies under 5 eV.", "At 633 nm, by axis, ε is −17 + 23i along b, −13 + 23i at 8° from c and −3.8 + 21i nearly perpendicular to the bc plane. Depending on the polarisation, the reflectance runs from 59 to 72%, a contrast of 13 points.", "The absorption of a small sphere of it in water has no strong, clear peak between 0.5 and 5 eV, but rises to 100 μm² per μm³ by 5 eV. The sphere's plasmon needs ε₁ near −3.5 and a small ε₂.", "From 0.71 eV to 0.78 eV, ε₁ is negative for one polarisation and positive for another. But to count as hyperbolic it has to be larger in size than ε₂ in both, and no such range is 0.05 eV wide. Within that stretch it comes nearest at 0.76 eV, where ε is −48 + 53i along b and 1.0 + 70i at 27° from a."]}, "run_times": {"this_property": ["r²SCAN single point with independent-particle optics (10 atoms, 336 k-points, 168-point k-mesh for the optics, 103 bands, k·p interpolation between the k-points): 71 s on 4 vCPUs (AMD EPYC)."]}}